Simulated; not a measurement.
{"material": "SrAu2In2", "space_group": "Pnma (62)", "method": "Plane-wave PAW DFT in our DFT code, on a perfect, fully ordered crystal, which may really be disordered, or stable only at another pressure or temperature. The main method, r²SCAN, relaxed it at 0 K within its space group, and searched its primitive cell for a lower electronic or magnetic state. Its Fermi surface is in r²SCAN, PBEsol, LAK (the meta-GGA of Lebeda, Aschebrock and Kümmel), HSE06 and r²SCAN with spin–orbit coupling, all from that structure and any moments, with no further search. Spin–orbit coupling is left out unless it's named. The interpolated bands were cut into sheets at a row of energies, for a thermal mean at 295 K, and Chambers's formula was summed over the electrons' semiclassical orbits on them, without magnetic breakdown. Except in any section on phonons, the scattering isn't calculated. Every state is assumed to have either the same mean free path λ or the same relaxation time, whose size then cancels from the weak-field Hall coefficient. In r²SCAN, PBEsol, LAK, HSE06 and r²SCAN with spin–orbit coupling the sheets are the program's coarser ones, since the run with the usual ones failed. The Hall tensors for assumed scattering in r²SCAN, PBEsol, LAK, HSE06 and r²SCAN with spin–orbit coupling, at 295 K, and any bands' parts of them, come instead from further runs, in which our own code summed the weak-field limit of Chambers's formula over the sheets' triangles, with no orbits. Those sheets were cut at the usual accuracy.", "definitions": "The Hall tensor R is that of E = (R B) × J, and is negative for electrons. Its mean is a third of its trace. The Hall density is 1/|eR|, from that mean, and counts the carriers only for a single round pocket. ρλ is the resistivity times an equal path, and its mean is that of the mean conductivity. The Hall mobility is the size of the mean R over the mean resistivity, so in an anisotropic metal it mixes directions. It's left out where the anisotropy is extreme, or puts it above the mobility for every choice of axes. The ballistic conductance is per area of the named plane. x lies along a, y in the plane of a and b, and z at right angles to both.", "tests": "Our tests, as shares of a Hall tensor's largest component (or of 0.5e-10 m³/C, if that is more), for assumed scattering: in the main method, finer meshes and sheets moved about 4,000 metals' tensors at 0 K by a median 0.3%, about one in 100 by over 10%, and the worst by 56%. Our own sum over the triangles stands in for the orbits where the usual sheets failed, where ρλ differs over tenfold between directions, or where the tensors at 0 and 295 K lie very far apart. In PBEsol, VASP with BoltzTraP2 repeated 131 cells of up to 8 atoms within a median 2.5% for equal paths and 5% for equal times, though a tenth were over about 20% off, and the worst 73%. The finer settings moved the mean transverse magnetoresistance at 100 T nm by a median 0.3% of itself and up to 20%, where it's over 0.001%. HSE06's k-mesh is twice as coarse as the others', and neither it nor the phonons' meshes were tested.", "lab_check": "Our Hall coefficients missed their lab check, which was fixed beforehand for equal paths. In 15 nonmagnetic compounds at room temperature, two of them silicides and none an aluminide, the main method's differed from the measured ones by a median 59%, with one sign wrong, and 5 of 14 elements' signs were wrong too. For equal times the compounds' differed by 57%, with no sign wrong. With the phonons' own scattering they differed by 39%, with no sign wrong, in the 14 that gave a value. Most of the measurements are of films or were read off figures, and three doubtful ones were left out. Other studies of three of our worst misses, which we looked for only afterwards, differ from those used by up to tenfold and lie nearer to ours, so these figures may overstate our errors up to twofold.", "doubts": ["Some of these results are doubtful; see the notes after them."], "with_the_phonons'_scattering": "Its phonons weren't calculated, so its stability is unchecked too.", "Hall_coefficient_at_295_K_for_assumed_scattering_1e-10_m3_C": {"r²SCAN": {"equal_mean_free_paths": {"field along a": 0.23, "field along b": 2.03, "field along c": 0.914, "mean": 1.06}, "equal_relaxation_times": {"field along a": 1.73, "field along b": 2.42, "field along c": 3.19, "mean": 2.44}}, "PBEsol": {"equal_mean_free_paths": {"field along a": 0.2, "field along b": 2.81, "field along c": 1.21, "mean": 1.41}, "equal_relaxation_times": {"field along a": 1.75, "field along b": 4.31, "field along c": 3.22, "mean": 3.09}}, "LAK": {"equal_mean_free_paths": {"field along a": 0.341, "field along b": 0.62, "field along c": 1.03, "mean": 0.665}, "equal_relaxation_times": {"field along a": 1.63, "field along b": -0.942, "field along c": 3.57, "mean": 1.42}}, "HSE06": {"equal_mean_free_paths": {"field along a": 0.271, "field along b": -1.78, "field along c": 1.2, "mean": -0.104}, "equal_relaxation_times": {"field along a": 1.38, "field along b": -2.57, "field along c": 2.81, "mean": 0.539}}, "r²SCAN with spin–orbit coupling": {"equal_mean_free_paths": {"field along a": -0.599, "field along b": 1.42, "field along c": 0.743, "mean": 0.521}, "equal_relaxation_times": {"field along a": 1.57, "field along b": 2.31, "field along c": 4.53, "mean": 2.8}}}, "its_mean_for_equal_paths": {"sign": "The methods disagree on its sign.", "range_across_methods_1e-10_m3_C": 1.51, "as_percent_of_their_mean_size": 200.0, "equal_times_give_the_opposite_sign_in": ["HSE06"]}, "from_that_mean": {"r²SCAN": {"sign": "as of holes", "Hall_density_1e22_per_cm3": 5.9, "Hall_density_per_atom": 1.46, "Hall_mobility_for_each_nm_of_path_cm2_V_s": 0.517}, "PBEsol": {"sign": "as of holes", "Hall_density_1e22_per_cm3": 4.44, "Hall_density_per_atom": 1.1, "Hall_mobility_for_each_nm_of_path_cm2_V_s": 0.703}, "LAK": {"sign": "as of holes", "Hall_density_1e22_per_cm3": 9.38, "Hall_density_per_atom": 2.33, "Hall_mobility_for_each_nm_of_path_cm2_V_s": 0.319}, "r²SCAN with spin–orbit coupling": {"sign": "as of holes", "Hall_density_1e22_per_cm3": 12.0, "Hall_density_per_atom": 2.97, "Hall_mobility_for_each_nm_of_path_cm2_V_s": 0.228}}, "by_band_in_r²SCAN_for_equal_paths": {"about": "The bands near the Fermi level, upwards in energy, but for those with next to no part. Two that a screw axis sticks together on a face of the zone count as one.", "bands": [{"percent_of_the_conductivity": 0.0, "part_of_the_mean_Hall_coefficient_1e-10_m3_C": 0.018}, {"percent_of_the_conductivity": 21.6, "part_of_the_mean_Hall_coefficient_1e-10_m3_C": 3.27}, {"percent_of_the_conductivity": 37.9, "part_of_the_mean_Hall_coefficient_1e-10_m3_C": 0.033}, {"percent_of_the_conductivity": 24.0, "part_of_the_mean_Hall_coefficient_1e-10_m3_C": 0.142}, {"percent_of_the_conductivity": 16.5, "part_of_the_mean_Hall_coefficient_1e-10_m3_C": -2.41}]}, "magnetoresistance": {"about": "The rise of the resistivity in a field, in % and to no finer than 0.001, for equal paths. It depends only on the field times the path. A mean is over fields and currents along x, y and z. These values have no lab check.", "transverse_mean": {"r²SCAN": {"100 T nm": 5.7, "1000 T nm": 110.0}, "PBEsol": {"100 T nm": 5.8, "1000 T nm": 110.0}, "LAK": {"100 T nm": 5.6, "1000 T nm": 110.0}, "HSE06": {"100 T nm": 5.6, "1000 T nm": 110.0}, "r²SCAN with spin–orbit coupling": {"100 T nm": 7.1, "1000 T nm": 140.0}}, "longitudinal_mean": {"r²SCAN": {"100 T nm": 2.8, "1000 T nm": 35.0}, "PBEsol": {"100 T nm": 2.9, "1000 T nm": 37.0}, "LAK": {"100 T nm": 2.6, "1000 T nm": 34.0}, "HSE06": {"100 T nm": 2.9, "1000 T nm": 35.0}, "r²SCAN with spin–orbit coupling": {"100 T nm": 2.2, "1000 T nm": 28.0}}, "in_r²SCAN_at_100_T_nm": {"field along x": {"current along x": 4.0, "current along y": 1.6, "current along z": 9.2}, "field along y": {"current along x": 5.7, "current along y": 0.84, "current along z": 5.5}, "field along z": {"current along x": 10.0, "current along y": 1.8, "current along z": 3.5}}}, "Fermi_surface": {"r²SCAN": {"rho_lambda_1e-16_ohm_m2": {"along a": 24.1, "along b": 14.6, "along c": 27.3, "mean": 20.5}, "mean_speed_1e5_m_s": 6.23, "ballistic_conductance_1e15_S_m2": {"(001)": 0.297, "(100)": 0.327, "(010)": 0.449, "(110)": 0.428, "(101)": 0.325, "(011)": 0.437, "(111)": 0.419}}, "PBEsol": {"rho_lambda_1e-16_ohm_m2": {"along a": 23.6, "along b": 14.4, "along c": 26.0, "mean": 20.0}, "mean_speed_1e5_m_s": 6.01, "ballistic_conductance_1e15_S_m2": {"(001)": 0.309, "(100)": 0.334, "(010)": 0.456, "(110)": 0.435, "(101)": 0.333, "(011)": 0.444, "(111)": 0.427}}, "LAK": {"rho_lambda_1e-16_ohm_m2": {"along a": 24.2, "along b": 14.7, "along c": 28.7, "mean": 20.8}, "mean_speed_1e5_m_s": 6.18, "ballistic_conductance_1e15_S_m2": {"(001)": 0.286, "(100)": 0.323, "(010)": 0.444, "(110)": 0.422, "(101)": 0.319, "(011)": 0.431, "(111)": 0.414}}, "HSE06": {"rho_lambda_1e-16_ohm_m2": {"along a": 23.7, "along b": 14.6, "along c": 28.3, "mean": 20.6}, "mean_speed_1e5_m_s": 6.86, "ballistic_conductance_1e15_S_m2": {"(001)": 0.29, "(100)": 0.33, "(010)": 0.447, "(110)": 0.428, "(101)": 0.324, "(011)": 0.434, "(111)": 0.419}}, "r²SCAN with spin–orbit coupling": {"rho_lambda_1e-16_ohm_m2": {"along a": 30.7, "along b": 14.4, "along c": 33.7, "mean": 22.8}, "mean_speed_1e5_m_s": 5.68, "ballistic_conductance_1e15_S_m2": {"(001)": 0.246, "(100)": 0.266, "(010)": 0.435, "(110)": 0.406, "(101)": 0.268, "(011)": 0.42, "(111)": 0.396}}}, "at_0_K": {"Hall_coefficient_1e-10_m3_C": {"r²SCAN": {"equal_mean_free_paths": {"field along a": 0.754, "field along b": -1.45, "field along c": 1.16, "mean": 0.153}, "equal_relaxation_times": {"field along a": 1.97, "field along b": 2.29, "field along c": 3.01, "mean": 2.43}}}, "largest_change_of_a_component_with_finer_meshes_and_sheets_in_r²SCAN": {"equal_mean_free_paths": {"1e-10_m3_C": 0.071, "percent_of_the_largest_component": 4.9}, "equal_relaxation_times": {"1e-10_m3_C": 0.023, "percent_of_the_largest_component": 0.8}}}, "copper_calculated_likewise": {"Hall_coefficient_at_295_K_1e-10_m3_C": {"with_the_phonons'_scattering": {"r²SCAN": -0.399, "PBEsol": -0.389, "RPBE": -0.477}, "equal_mean_free_paths": {"r²SCAN": -0.357, "PBEsol": -0.358, "LAK": -0.35, "HSE06": -0.375}, "equal_relaxation_times": {"r²SCAN": -0.452, "PBEsol": -0.453, "LAK": -0.444, "HSE06": -0.472}}, "transverse_magnetoresistance_at_100_T_nm_percent": {"r²SCAN": 0.027, "PBEsol": 0.027, "LAK": 0.027, "HSE06": 0.028}}, "structure_in_r²SCAN": {"conventional_cell": {"lengths_A": [8.617, 4.6448, 12.3898], "angles_deg": [90.0, 90.0, 90.0]}, "primitive_vectors_A": [[8.617, 0.0, 0.0], [0.0, 4.6448, 0.0], [0.0, 0.0, 12.3898]], "fractional_sites": [["Sr", 0.2115, 0.25, 0.1674], ["Sr", 0.2885, 0.75, 0.6674], ["Sr", 0.7885, 0.75, 0.8326], ["Sr", 0.7115, 0.25, 0.3326], ["Au", 0.4065, 0.25, 0.4834], ["Au", 0.0935, 0.75, 0.9834], ["Au", 0.5935, 0.75, 0.5166], ["Au", 0.9065, 0.25, 0.0166], ["Au", 0.4879, 0.25, 0.8313], ["Au", 0.0121, 0.75, 0.3313], ["Au", 0.5121, 0.75, 0.1687], ["Au", 0.9879, 0.25, 0.6687], ["In", 0.0958, 0.25, 0.4481], ["In", 0.4042, 0.75, 0.9481], ["In", 0.9042, 0.75, 0.5519], ["In", 0.5958, 0.25, 0.0519], ["In", 0.1507, 0.25, 0.8599], ["In", 0.3493, 0.75, 0.3599], ["In", 0.8493, 0.75, 0.1401], ["In", 0.6507, 0.25, 0.6401]]}, "notes_on_the_results": {"doubts": ["In HSE06 the program warned of a possible lower state, with a gap or unpaired spins, though true metals can get that warning too. None was searched for.", "In r²SCAN its bands' parts of the mean Hall coefficient for equal paths nearly cancel, so unequal scattering could change even its sign.", "In LAK and r²SCAN with spin–orbit coupling the Hall tensor's terms change sharply with energy, which our row of energies may not resolve, so at 295 K it may be 10% off or more."]}, "run_times": ["r²SCAN relaxation of the crystal, with a search for lower electronic states, in our DFT code (20 atoms): 454 s on 32 vCPUs (Intel Xeon).", "r²SCAN Fermi sheets at 295 K, with their orbits in a magnetic field, in our DFT code, in which at least one calculation stopped for want of memory: 470 s on 16 vCPUs (Intel Xeon).", "r²SCAN Fermi sheets at 295 K, with their orbits in a magnetic field, in our DFT code (20 atoms): 289 s on 16 vCPUs (Intel Xeon).", "r²SCAN Fermi sheets at 0 K, with their orbits in a magnetic field, in our DFT code, 2 runs (20 atoms): 263 to 900 s each on 16 vCPUs (Intel Xeon).", "PBEsol Fermi sheets at 295 K, with their orbits in a magnetic field, in our DFT code, in which at least one calculation stopped for want of memory: 200 s on 16 vCPUs (AMD EPYC).", "PBEsol Fermi sheets at 295 K, with their orbits in a magnetic field, in our DFT code (20 atoms): 672 s on 16 vCPUs (Intel Xeon).", "LAK Fermi sheets at 295 K, with their orbits in a magnetic field, in our DFT code, in which at least one calculation stopped for want of memory: 401 s on 16 vCPUs (Intel Xeon).", "LAK Fermi sheets at 295 K, with their orbits in a magnetic field, in our DFT code (20 atoms): 272 s on 16 vCPUs (Intel Xeon).", "HSE06 Fermi sheets at 295 K, with their orbits in a magnetic field, in our DFT code, in which at least one calculation stopped for want of memory: 770 s on 16 vCPUs (Intel Xeon).", "HSE06 Fermi sheets at 295 K, with their orbits in a magnetic field, in our DFT code (20 atoms): 156 s on 16 vCPUs (AMD EPYC).", "r²SCAN with spin–orbit coupling Fermi sheets at 295 K, with their orbits in a magnetic field, in our DFT code, in which at least one calculation stopped for want of memory: 1,726 s on 16 vCPUs (Intel Xeon).", "r²SCAN with spin–orbit coupling Fermi sheets at 295 K, with their orbits in a magnetic field, in our DFT code (20 atoms): 527 s on 16 vCPUs (Intel Xeon).", "r²SCAN Fermi sheets at 295 K, for the sum over their triangles, in our DFT code (20 atoms): 1,286 s on 16 vCPUs (AMD EPYC).", "PBEsol Fermi sheets at 295 K, for the sum over their triangles, in our DFT code (20 atoms): 1,954 s on 16 vCPUs (Intel Xeon).", "LAK Fermi sheets at 295 K, for the sum over their triangles, in our DFT code (20 atoms): 3,533 s on 16 vCPUs (Intel Xeon).", "HSE06 Fermi sheets at 295 K, for the sum over their triangles, in our DFT code (20 atoms): 3,352 s on 16 vCPUs (Intel Xeon).", "r²SCAN with spin–orbit coupling Fermi sheets at 295 K, for the sum over their triangles, in our DFT code, in which at least one calculation stopped for want of memory: 277 s on 16 vCPUs (AMD EPYC).", "r²SCAN with spin–orbit coupling Fermi sheets at 295 K, for the sum over their triangles, in our DFT code (20 atoms): 4,519 s on 32 vCPUs (Intel Xeon)."]}